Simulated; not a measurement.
{"formula": "BaIr2Sn2", "space_group": "I4/mmm", "property": "electric field gradients and quadrupole couplings", "method": {"name": "r²SCAN", "program": "our DFT code", "known_error": "In our tests on 74 crystals, 83 quadrupole couplings of various elements lay typically 10% from the measured ones, and within 25% four times in five, though small ones can be far off."}, "notes": ["The gradients are for atoms at rest. Vzz is the tensor's principal value of largest size. A coupling is the size of eQVzz/h, for the isotope's tabulated quadrupole moment Q (Stone, IAEA, INDC(NDS)-0833, 2021). The gradients are calculated with harder PAW data than usual, which can change the gradients at elements other than Ir by about a tenth.", "Spin–orbit coupling is left out, which can move the gradients at and beside Ir and Sn. In our tests it moved some heavy elements' by next to nothing, and Bi's in Bi₂Se₃ by over half.", "The gradient at Ir is less sure than the known error says. In our repeats of gradients over 0.3 × 10²¹ V/m² that passed our other checks, our DFT code's and VASP's sizes differed by over a quarter at 17 of 48 sites of Ni and 12 of 44 of Ir, against 4% of all others."], "caution": "Some of these results are doubtful; see the notes after them.", "values": {"sites": {"Ba": {"Vzz_1e21_V_per_m2": -11.5, "asymmetry": 0.0, "isotope": "137Ba", "quadrupole_coupling_size_MHz": 65.7, "highest_NQR_line_MHz": 32.9}, "Sn": {"Vzz_1e21_V_per_m2": 9.23, "asymmetry": 0.0}}}, "structure": {"cell": {"a": 4.471, "c": 12.03}, "sites": [["Ba", "2a", 0, 0, 0], ["Ir", "4d", 0, 0.5, 0.25], ["Sn", "4e", 0, 0, 0.3636]], "relaxed_in": "r²SCAN", "starting_structure": "a calculated one from the Alexandria database"}, "ground_state": {"method": "r²SCAN", "program": "our DFT code", "energy_above_hull_meV_per_atom": 27, "magnetic_order": "none"}, "notes_on_the_results": {"notes": ["At Ir, a coarser mesh of k-points changes the gradient by 16%.", "By Löwdin's projections, Ir's d orbitals hold 8.18 electrons, and dxy + dx²−y² − (dxz + dyz)/2 − dz² is −0.18, with z along the axis of Vzz. These counts move charge from anions to cations, so they compare only between sites with like neighbours, and to about 0.03 electron. A positive imbalance makes Vzz more positive, but uneven p orbitals, which aren't counted, often outweigh it.", "At Ba and Sn, a coarser mesh of k-points may change the gradient by up to a quarter, or by 0.04 × 10²¹ V/m² where it is small.", "The remaining notes are on the crystal's structure and ground state.", "Another structure of this formula, one from OQMD in space group P4/nmm, lies 13 meV per atom below the crystal."]}, "run_times": {"this_property": ["Our DFT code, r²SCAN single point with electric field gradients (5 atoms, 3,888 k-points, 800 eV cutoff): 36 s on 16 vCPUs (AMD EPYC).", "Our DFT code, r²SCAN single point with electric field gradients (5 atoms, 1,600 k-points, 800 eV cutoff): 44 s on 4 vCPUs (AMD EPYC).", "Our DFT code, r²SCAN single point (5 atoms, 864 k-points): 18 s on 4 vCPUs (AMD EPYC).", "Together these used 14 vCPU-minutes."]}}